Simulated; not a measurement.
{"formula": "LaPd5Ga2", "space_group": "Immm", "property": "electric field gradients and quadrupole couplings", "method": {"name": "r²SCAN", "program": "our DFT code", "known_error": "In our tests on 74 crystals, 83 quadrupole couplings of various elements lay typically 10% from the measured ones, and within 25% four times in five, though small ones can be far off."}, "notes": ["The gradients are for atoms at rest. Vzz is the tensor's principal value of largest size. A coupling is the size of eQVzz/h, for the isotope's tabulated quadrupole moment Q (Stone, IAEA, INDC(NDS)-0833, 2021). A site's number counts its element's sites in the structure's order."], "caution": "Some of these results are doubtful; see the notes after them.", "values": {"sites": {"La": {"Vzz_1e21_V_per_m2": -3.25, "asymmetry": 0.93, "isotope": "139La", "quadrupole_coupling_size_MHz": 16.2, "highest_NQR_line_MHz": 3.14}, "Pd1": {"Vzz_1e21_V_per_m2": -4.35, "asymmetry": 0.17, "isotope": "105Pd", "quadrupole_coupling_size_MHz": 69.4, "highest_NQR_line_MHz": 20.7}, "Pd2": {"Vzz_1e21_V_per_m2": -4.32, "asymmetry": 0.59, "isotope": "105Pd", "quadrupole_coupling_size_MHz": 68.9, "highest_NQR_line_MHz": 19.5}, "Ga": {"Vzz_1e21_V_per_m2": 4.88, "asymmetry": 0.52, "Vzz_axis": "along a", "isotope": "69Ga", "quadrupole_coupling_size_MHz": 20.2, "highest_NQR_line_MHz": 10.5}}}, "structure": {"cell": {"a": 3.969, "b": 7.081, "c": 10.065}, "sites": [["La", "2a", 0, 0, 0], ["Pd", "2d", 0.5, 0, 0.5], ["Pd", "8l", 0, 0.1955, 0.3562], ["Ga", "4j", 0.5, 0, 0.2589]], "relaxed_in": "r²SCAN", "starting_structure": "a calculated one from the Alexandria database"}, "ground_state": {"method": "r²SCAN", "program": "our DFT code", "energy_above_hull_meV_per_atom": 67, "magnetic_order": "none"}, "notes_on_the_results": {"notes": ["By Löwdin's projections, Ga's p orbital along the axis of Vzz holds 0.67 electrons, and the two across it 0.77 each on average. These counts move charge from anions to cations, so they compare only between sites with like neighbours, and to about 0.03 electron. In our tests an imbalance of under 0.2 electron followed the gradient poorly.", "The gradient at Pd1 and Pd2 is what is left of large parts that cancel. In our repeats of gradients over 0.3 × 10²¹ V/m² that passed our other checks, our DFT code's and VASP's sizes differed by over a quarter at 3 of 36 sites of Pd and 12 of 55 of Pt.", "At La, Pd1 and Pd2, a coarser mesh of k-points may change the gradient by up to a quarter, or by 0.04 × 10²¹ V/m² where it is small.", "Where the asymmetry is near 1, Vzz's sign and axis say little."]}, "run_times": {"this_property": ["Our DFT code, r²SCAN single point with electric field gradients, 2 runs (8 atoms): 15 s (1,536 k-points) and 29 s (3,072 k-points) on 16 vCPUs (AMD EPYC).", "Our DFT code, r²SCAN single point (8 atoms, 640 k-points): 28 s on 4 vCPUs (AMD EPYC).", "Together these used 14 vCPU-minutes."]}}